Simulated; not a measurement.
{"series": "A molecule breaks one of a surface atom's bonds (the etchant: X₂; the proton's relay: none; the surface: Ge(100)-(2×1), with one X on each dimer atom; the site: 1; the bond: to *Ge (a back bond); the atom's end groups: X₃; the atom's bonds to the solid: 1; the earlier steps: 2 × X₂)", "what_changes": "the halogen X", "about": "These values are gathered from the members' own records, and the series may have further members that aren't given here. A pair of members is compared in the methods that have both. The methods disagree on it if two put it in opposite orders, each by more than any stated margin, and it's otherwise too close to tell if one is within that margin. Signs are counted likewise. A percentage is null where the mean size is within the margin. Agreement between methods doesn't show that they're right.", "quantities": [{"quantity": "the reaction energy, in eV", "methods_and_checks": ["Plane-wave PAW DFT on slabs in VASP 6.6.1, with no zero-point terms. A learned potential proposed the structures, r²SCAN+rVV10 converged them, and any other method is a single point on those. Where 17 saddles from the same search were set against experiments, mostly for small molecules on silicon and metals, r²SCAN+rVV10's energy from the gas was off by 0.38 eV on average (70% of their mean size), and too low in 16. Against seven measured activation energies of eliminations from silanes, halodisilanes and germanes in the gas, r²SCAN+rVV10 with zero-point terms was off by 0.18 eV on average (8%), and missed our mark on the changes between like reactions (0.28 eV off, or about 100% of their mean size). On those molecules ωB97M-V (7%) and CCSD(T) (5%) met our marks. The highest step of one atom's removal didn't predict the measured activation energies of eight whole etches of Si and SiO₂, and missed our mark. Three of those, all by halogens or their atoms, had a stage for which no path to a stable product was found, and the other five were off by 0.8 eV on average (about 80%). These checks, and any counts of repeated searches, are from calculations in our DFT code, another code. The quickest 26 of 28 steps that were searched afresh in both codes had the same sort of outcome, though in one a search found only a part of the path. Their r²SCAN+rVV10 barriers and other energies differed by a mean 0.018 eV (under 2%), and by at most 0.05 eV but for two reaction energies (0.13 and 0.28 eV), whose searches probably found different products. The other 2 weren't compared. RPBE has no dispersion term, so can put a state that dispersion binds, as it does a large adsorbed molecule, far too high. The methods' agreement is therefore also counted without it."], "members": [{"member": "F", "note": "Its own record lists a doubt. A search for the etchant's first reaction there has a record of its own. Earlier steps left its group in a pit, and the value includes the relief of any strain there.", "r²SCAN+rVV10": -5.21, "HSE06-D3(BJ)": -5.25, "rev-vdW-DF2": -5.11, "RPBE": -5.84}, {"member": "Br", "note": "Its own record lists a doubt. Earlier steps left its group in a pit, and the value includes the relief of any strain there. Its layer is crowded, and the value includes that strain or its relief.", "r²SCAN+rVV10": -2.97, "HSE06-D3(BJ)": -2.62, "rev-vdW-DF2": -2.59, "RPBE": -4.08}], "agreement": {"margin": 0.03, "all methods but RPBE": {"on_each_member's_sign": {"agree": 2, "disagree": 0}, "on_each_pair's_order": {"agree": 1, "disagree": 0}}, "all methods": {"on_each_member's_sign": {"agree": 2, "disagree": 0}, "on_each_pair's_order": {"agree": 1, "disagree": 0}}, "HSE06-D3(BJ) against r²SCAN+rVV10": {"on_each_member's_sign": {"agree": 2, "disagree": 0}, "on_each_pair's_order": {"agree": 1, "disagree": 0}, "mean_difference": 0.155, "mean_absolute_difference_as_percent_of_the_mean_size": 4.8, "mean_absolute_difference_in_changes_between_members_as_percent_of_their_mean_size": 17.4}, "rev-vdW-DF2 against r²SCAN+rVV10": {"on_each_member's_sign": {"agree": 2, "disagree": 0}, "on_each_pair's_order": {"agree": 1, "disagree": 0}, "mean_difference": 0.24, "mean_absolute_difference_as_percent_of_the_mean_size": 5.9, "mean_absolute_difference_in_changes_between_members_as_percent_of_their_mean_size": 12.5}, "RPBE against r²SCAN+rVV10": {"on_each_member's_sign": {"agree": 2, "disagree": 0}, "on_each_pair's_order": {"agree": 1, "disagree": 0}, "mean_difference": -0.87, "mean_absolute_difference_as_percent_of_the_mean_size": 21.3, "mean_absolute_difference_in_changes_between_members_as_percent_of_their_mean_size": 21.4}}}]}